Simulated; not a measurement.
{"formula": "Cd3O2S", "space_group": "Cc", "property": "point defect", "of": {"defect": "Cd on S's site"}, "method": {"name": "DD-RSH-CAM supercell at one k-point, with the atoms held where r²SCAN left them after a search in PBEsol, and corrected for its size", "program": "VASP 6.6.1, with our DFT code for the band gap and the permittivities, and pydefect 0.10.1 for the correction"}, "notes": ["Charges from +2 to −4 were calculated, in a supercell of 48 atoms whose images lie 9.9 Å apart. There, at one mean-value k-point, away from Γ, VASP relaxed 19 defect structures with PBEsol, and then, with r²SCAN, the best at each charge that the defect held. A relaxation stops, often at its first step in the second functional, once it is predicted to gain under 4 meV more in the first or 8 meV in the second, and that gain is counted. One that runs out of steps may have up to 50 meV left. The size correction (after Kumagai and Oba) uses a static permittivity of 10.9 to 11.1 by axis, from our DFT code's perturbation theory with r²SCAN. That functional gives this crystal a direct gap of only 0.42 eV, so the permittivity is a rough one, from a coarse k-mesh that avoids the points of high symmetry.", "Only the nearest neighbours are listed, so longer bonds may be left out.", "The remaining notes are on the crystal's structure and ground state.", "The gap of an oxide of Zn, Cd, In or tetravalent Sn in r²SCAN is often half the real one."], "caution": "Some of these results are doubtful; see the notes after them.", "values": {"host_band_gap_eV": 1.58, "stable_charges": [2, 1, 0], "transition_levels": [{"charges": "+2/+1", "above_valence_band_eV": 1.53, "below_conduction_band_eV": 0.05, "kind": "shallow donor"}, {"charges": "+1/0", "above_valence_band_eV": 1.56, "below_conduction_band_eV": 0.01, "kind": "shallow donor"}]}, "structure": {"cell": {"a": 6.493, "b": 11.371, "c": 6.449, "beta": 108.76}, "sites": [["Cd", "4a", 0, 0.0804, 0], ["Cd", "4a", 0.0561, 0.2263, 0.5059], ["Cd", "4a", 0.0568, 0.3956, 0.0427], ["O", "4a", 0.4116, 0.2587, 0.6427], ["O", "4a", 0.4101, 0.4185, 0.1387], ["S", "4a", 0.4112, 0.0903, 0.1324]], "relaxed_in": "r²SCAN", "starting_structure": "a calculated one from the Alexandria database"}, "ground_state": {"method": "r²SCAN", "program": "our DFT code", "energy_above_hull_meV_per_atom": 88, "magnetic_order": "none"}, "notes_on_the_results": {"notes": ["Those differ slightly, which adds to the error of any difference between the runs, and can by itself fail a check.", "VASP then ran DD-RSH-CAM on two of the defect's structures and on the perfect cell, with the atoms held. Those are the states that were stable in r²SCAN or might become so, and the hybrid hasn't tested any other charge. The valence-band top is the perfect cell's highest level, moved by r²SCAN's step from its k-point to the true top, and the gap of 1.6 eV is DD-RSH-CAM's by our DFT code. DD-RSH-CAM's share of exact exchange falls from 100% at short range to 15% at long range, which is the inverse of the crystal's electronic permittivity, and is half way between at 0.4 Å.", "As the Fermi level rises through the gap, the defect's charge goes from +2 to +1, then 0. (+2/+1) is shallow: no deeper state of its electron was found, and a hydrogen-like model with a calculated band mass of 0.11 free-electron masses binds it by roughly 0.052 eV. (+1/0) is shallow: no deeper state of its electron was found, and a hydrogen-like model with a calculated band mass of 0.11 free-electron masses binds it by roughly 0.013 eV. No negative state was found to be stable in the gap.", "Counting from the valence-band top, the study from r²SCAN's energies, in HSE06's gap of 1.1 eV, has (+2/+1) shallow, about 0.052 eV from the conduction-band bottom by a hydrogen-like model; (+1/0) shallow, about 0.013 eV from the conduction-band bottom by a hydrogen-like model.", "At a charge of +2, it has 2 O at 2.40 to 2.56 Å, 1 S at 2.67 Å and 2 Cd at 2.79 to 2.88 Å, where S had 4 Cd at 2.51 to 2.55 Å (of which 2 Cd are now 3.12 to 3.18 Å away), and lies 1.3 Å off the site.", "In DD-RSH-CAM some of the charge is in a band at a charge of +1, so that state is left out.", "At a charge of +2 at least one starting structure didn't settle, or rearranged the whole cell, and is left out.", "These further numbers aren't settled. A state at a charge of +1 isn't counted, since some of the charge is in a band. If it is counted, then by DD-RSH-CAM's own states, at +2 and +1, (+2/+1) lies 0.43 eV inside the conduction band. The energy of so spread an electron depends on the cell. At its one k-point, the perfect crystal's lowest empty level lies 1.08 eV above the conduction-band bottom, and the electron gains up to 0.29 eV by exchange with itself.", "A shallow level's depth isn't the hybrid's own, since the model takes its mass and permittivity from the study in r²SCAN. In our tests on nine oxides of Zn, Cd or main-group metals, DD-RSH-CAM's gap was always wider than the measured one, by 0.7 eV on average. So this gap may be too wide, and levels may lie nearer one edge or both than is given."], "on_the_method": {"known_error": "This sort of defect wasn't checked systematically, but donors' levels deeper than 0.1 eV were 0.4 eV from measured ones on average, and anion vacancies' 0.2 eV."}}, "run_times": {"this_property": ["Our DFT code, r²SCAN DFPT permittivity and Born charges with their ground state (12 atoms, 192 k-points, further k-points of its own for the field's response): 2.9 min on 16 vCPUs (AMD EPYC).", "Our DFT code, RPA@r²SCAN dielectric matrix at one q-point with its ground state (12 atoms, 3 k-points, 940 empty bands, 150 eV screening cutoff): 32 s on 16 vCPUs (Intel Xeon).", "Our DFT code, DD-RSH-CAM single point (12 atoms, 80 k-points): 5.4 min on 16 vCPUs (Intel Xeon).", "Our DFT code, r²SCAN single point (12 atoms, 36 k-points): 7 s on 4 vCPUs (AMD EPYC 9R45).", "Our DFT code, HSE06 single point (12 atoms, 80 k-points): 84 s on 16 vCPUs (Intel Xeon).", "Our DFT code, r²SCAN single point with band energies (12 atoms, 100 k-points, bands at 4 k-points): 21 s on 4 vCPUs (Intel Xeon 6975P-C).", "Our DFT code, r²SCAN DFPT permittivity and Born charges with their ground state (12 atoms, 36 k-points): 15 min on 4 vCPUs (Intel Xeon Platinum 8488C).", "Our DFT code, r²SCAN DFPT Γ-point phonons with their ground state (12 atoms, 36 k-points): 75 min on 4 vCPUs (Intel Xeon 6975P-C).", "pydefect, finite-size charge corrections, 22 runs: 2 to 3 s each on 4 vCPUs, summing to 52 s.", "Its runs, timed or not, include those on the perfect crystal, and the semilocal search for the defect's structures."]}}